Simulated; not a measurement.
{"formula": "LiAm3TaO6", "space_group": "R-3c", "property": "relaxed structure and formation energy", "method": {"name": "r²SCAN", "program": "dft", "known_error": "On compounds of Pa to Cm in our tests, with or without rVV10, it missed over 50 measured formation enthalpies by 0.07 to 0.08 eV per atom and 147 volumes by 2.2% on average."}, "notes": ["DFT took every step of the relaxation. No distortion of lower symmetry was looked for, except any that an order of spins or orbitals brings, so the crystal may be unstable against one.", "The values with spin–orbit coupling rest on a further run, with no atom moved and the spins started along c. All the others leave it out. With Pa to Cm we haven't tested the coupling's effect on the formation energy against measurement, and it can differ much between functionals and between programs.", "The hull is built from a list of measured and predicted phases of these elements, in the same method. Most of those were relaxed by a learned potential and then loosely by DFT, which in a few left the potential's cell as it was.", "In our tests the cohesive energies of 22 transition metals missed by 0.4 eV per atom on average, and a compound carries its elements' errors in proportion.", "In our tests the cohesive energies of Th to Cm missed by up to 1 eV per atom.", "The density takes Am's mass number as 243.", "The formation energy is relative to bcc Li, distorted double hcp Am (antiferromagnetic in r²SCAN, unlike the real metal), bcc Ta and O₂ molecules.", "Our list of phases has no other structure of this formula, so none was compared.", "Nearly all the compounds of Am from which the hull is built are copies of like elements' compounds, so a missing competing phase is likelier than usual.", "A partly filled 5f shell has several states in r²SCAN, and a calculation can end in one that is up to 0.1 eV per atom above the lowest, with another gap and another ranking of the magnetic orders. In our tests against measurement, r²SCAN bound trivalent americium too weakly, by about 0.8 eV for each Am atom, and tetravalent by 0.4. So it can make americium divalent where it really isn't.", "The moments on americium are the spins alone, without the orbital moment. In trivalent americium, the usual kind, the orbital moment cancels the spin, so americium may really have no moment.", "Americium has no stable isotope, so this crystal is radioactive.", "Its two gaps alone don't show whether spin–orbit coupling has inverted the bands.", "With spin–orbit coupling a gap in r²SCAN is usually too narrow, unless the bands are inverted, so it needn't be nearer the real one than the gap without.", "r²SCAN can choose the wrong magnetic order, or give one to a crystal that really has none."], "structure": {"cell": {"a": 9.666, "c": 11.196}, "sites": [["Li", "6a", 0, 0, 0.25], ["Am", "18e", 0.3512, 0, 0.25], ["Ta", "6b", 0, 0, 0], ["O", "36f", 0.021, 0.177, 0.3933]], "relaxed_in": "r²SCAN", "before_relaxation": {"source": "a guess, made by putting other elements into another crystal's structure, with its cell estimated from like compounds, by learned potentials and a fit to DFT's volumes", "space_group": "R-3c", "cell": {"a": 9.659, "c": 11.112}, "sites": [["Li", "6a", 0, 0, 0.25], ["Am", "18e", 0.3531, 0, 0.25], ["Ta", "6b", 0, 0, 0], ["O", "36f", 0.0244, 0.1791, 0.394]]}}, "values": {"formation_energy_eV_per_atom": -2.912, "energy_above_hull_meV_per_atom": 20, "cohesive_energy_eV_per_atom": 5.95, "band_gap_eV": 0.46, "gap_is_direct": false, "least_direct_gap_eV": 0.58, "density_g_per_cm3": 11.14, "volume_Å3_per_atom": 13.73, "magnetic_order": "antiferromagnetic", "kind_of_order_is_decided_in_this_method": true, "net_moment_μB_per_formula_unit": 0.0, "formation_energy_with_spin_orbit_eV_per_atom": -2.887, "band_gap_with_spin_orbit_eV": 0.22, "dimensions_of_bonding": 3, "is_polar": false, "nearest_neighbours_Å": {"Ta–O": 2.01, "Li–O": 2.28, "Am–O": 2.41}, "neighbours": {"Li": "6 O at 2.28 Å [distorted LiO₆ trigonal prism]", "Am": "8 O at 2.41 to 2.83 Å", "Ta": "6 O at 2.01 Å [TaO₆ octahedron]", "O": "1 Ta at 2.01 Å, 1 Li at 2.28 Å and 4 Am at 2.41 to 2.83 Å"}, "shortest_distances_of_other_pairs_Å": {"Li–Ta": 2.8, "Am–Ta": 3.28, "Li–Am": 3.39, "Am–Am": 3.65}, "lowest_mixture_of_other_formulas": [{"formula": "Am3TaO6", "space_group": "P2_1/c", "share_of_atoms": 0.505, "formation_energy_eV_per_atom": -3.147, "structure_is_by_analogy": true}, {"formula": "AmO", "space_group": "P6_3mc", "share_of_atoms": 0.242, "formation_energy_eV_per_atom": -2.827, "structure_is_by_analogy": true}, {"formula": "Li3TaO4", "space_group": "C2/c", "share_of_atoms": 0.242, "formation_energy_eV_per_atom": -2.71, "structure_is_from": "the Materials Project"}, {"formula": "Ta", "space_group": "P-42_1m", "share_of_atoms": 0.01, "formation_energy_eV_per_atom": -0.01, "lies_below_the_elements_reference": true, "structure_is_from": "the Materials Project"}], "energy_above_that_mixture_meV_per_atom": 20}, "notes_on_the_results": {"notes": ["Through its 6 O, Li shares faces with 2 Ta, edges with 9 Am, and corners with 6 Am. Through its 8 O, Am shares faces with 4 Am and 2 Ta, edges with 3 Li and 4 Am, and corners with 2 Li, 4 Am and 2 Ta. Through its 6 O, Ta shares faces with 2 Li and 6 Am, and corners with 6 Am.", "The relaxed crystal is itself among the listed phases, one built by analogy with a form of LiSr₃TaO₆.", "In its magnetic order, a distortion strains the crystal by up to 0.4% and shifts atoms by up to 0.03 Å, which is averaged out in the structure that is given. Before that averaging, 2/3 of Am has 8 O at 2.40 to 2.85 Å and 1/3 has 8 O (2 at 2.40, 4 at 2.63 and 2 at 2.83 Å).", "The band gap is indirect, from the zone-boundary point k = (0.5, 0, 0.5) to the zone-boundary point k = (0.5, 0.5, 0). The least direct gap lies at the zone-boundary point k = (0.5, 0.5, 0). r²SCAN puts the filled 5f levels of americium too high and the empty ones too low, so the real gap may be much wider than r²SCAN's, as it was by 1.5 to 2 eV in our tests of three dioxides. Here k is in the reciprocal axes of the conventional cell."]}, "run_times": {"relaxation_and_ground_state": ["r²SCAN single point, 3 runs (22 atoms, spin-polarised): from 71 s (32 k-points) to 91 s (80 k-points, light settings) on 4 vCPUs (Intel Xeon), summing to 3.9 min.", "r²SCAN single point, 15 runs (spin-polarised): from 22 s (22 atoms, 100 k-points, light settings) to 2.3 min (22 atoms, 128 k-points) on 16 vCPUs, summing to 14 min.", "r²SCAN relaxation, 3 runs (22 atoms, 80 k-points, spin-polarised): from 66 s (6 steps) to 8.0 min (9 steps) on 16 vCPUs, summing to 12 min.", "r²SCAN single point with band energies, 3 runs (22 atoms, spin-polarised): from 32 s (45 k-points, bands at 11 k-points) to 2.4 min (128 k-points, bands at 17 k-points) on 16 vCPUs, summing to 5.1 min.", "r²SCAN+SOC single point with band energies, 2 runs (22 atoms, 45 k-points): 13 min (bands at 11 k-points) and 95 min (with a search for the band edges over many further k-points) on 16 vCPUs (Intel Xeon).", "Together these used 37 vCPU-hours."]}}